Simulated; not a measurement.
{"formula": "La2MnSnSe5", "space_group": "Cmc2_1", "property": "altermagnetism and spin splitting", "method": {"name": "r²SCAN+rVV10", "program": "dft", "known_error": "Its classing of a given order agreed with a second analysis for all 137 antiferromagnets in our tests, so it is as sure as the calculated order and structure."}, "notes": ["The values leave out spin–orbit coupling.", "The remaining notes are on the crystal's structure and ground state.", "Without a U, the gap in r²SCAN+rVV10 of a compound with moments on an open d shell can be several times too narrow.", "r²SCAN+rVV10 can choose the wrong magnetic order, or give one to a crystal that really has none."], "structure": {"cell": {"a": 4.202, "b": 17.714, "c": 12.548}, "sites": [["La", "4a", 0, 0.1141, 0], ["La", "4a", 0, 0.1324, 0.3548], ["Mn", "4a", 0, 0.4574, 0.2689], ["Sn", "4a", 0, 0.1825, 0.6539], ["Se", "4a", 0, 0.004, 0.1898], ["Se", "4a", 0, 0.2873, 0.9947], ["Se", "4a", 0, 0.3226, 0.3332], ["Se", "4a", 0, 0.336, 0.6755], ["Se", "4a", 0, 0.4844, 0.9501]], "relaxed_in": "r²SCAN+rVV10", "starting_structure": "a calculated one from the Alexandria database"}, "values": {"is_altermagnet": false, "largest_spin_moment_within_a_sphere_μB": 4.09, "best_other_order_less_best_altermagnet_meV_per_magnetic_atom": -50}, "ground_state": {"method": "r²SCAN+rVV10", "program": "dft", "energy_above_hull_meV_per_atom": 39, "magnetic_order": "antiferromagnetic"}, "notes_on_the_results": {"notes": ["In the calculated order, spins are opposed in all of the Mn–Mn pairs at 4.20 Å. The real crystal's pattern can be another.", "It isn't an altermagnet, since a translation takes one spin's atoms to the other's, which makes the two spins' bands the same at every k-point. Of the orders that were searched, the best altermagnet lies 50 meV per Mn higher. That compares the best order of each sort on the structure and k-points of the search's rougher runs, and so leaves out what each gains by relaxing."]}}